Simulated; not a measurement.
{"film": "amorphous Ga–Zn oxide (Ga:Zn = 1:1)", "defect": "an oxygen vacancy", "method": "Plane-wave PAW DFT in VASP 6.6.1, with the potentials In_d, Ga_d_GW, Zn, O and H, at 450 eV, in a periodic amorphous cell of about 72 metal atoms, made self-consistent at the one k-point (¼, ¼, ¼). Each run begins with a rough one in PBEsol, which in a charged cell gives a BRMIX warning, as it starts from neutral atoms. Every run is a single point at a structure that r²SCAN relaxed in our DFT code, in a cell that a learned potential had quenched. A defect's structure is a minimum from a search about one site. It needn't be the lowest there, nor its charge the stable one. The cell has one defect for about 100 O, and a uniform background cancels any charge. Its O are matched to the perfect film's by the least movement, which also names any vacant site, and a distance from the defect is from the nearest of that site and its H. The O K edge is the absorption of X-rays by one O's 1s electron, in the dipole approximation, as the mean of three polarisations. The cell is made self-consistent, without spin, with a whole 1s electron or half of one taken from that O and from the cell, in the meta-GGA r²SCAN or LAK. With that density held, the empty levels are found at four special k-points. A line's energy is its level, plus the cost in total energy of the whole hole in the same functional, plus one constant for each method, which puts crystalline ZnO's highest peak at 537.6 eV, the median of seven published spectra, which span 1.1 eV. Lines are Gaussians, 1 eV wide at half height, and there are no vibrations or excitations of a second electron. Everything is for 528 to 548 eV. The edge is where the cross-section first reaches 0.25 Mb, the mean energy is weighted by it, and a peak is a maximum that stands out by 3% of the highest. An initial-state shift is the depth of r²SCAN's 1s level with no hole, less the mean in the perfect cell. For that, the levels of the half of the atoms that lie furthest from the defect are aligned with the perfect cell's. The O is the hydroxyl's, or at a vacancy the one within 4 Å whose level the vacancy changes most, up or down. It's compared with the O at the same site of the perfect film. A film's spectrum would be the mean over all its O. In, Ga and Zn count as bonded to O within 2.65, 2.35 and 2.5 Å, and to H within 2.45, 2.2 and 2.25, and H to O within 1.3.", "film's_making": "The film is modelled by 8 cubic, periodic and stoichiometric cells of 162 atoms, with no surface and no hydrogen of their own. A learned potential cooled each from a melt, at 10 K/ps from 1,900 to 700 K, at no pressure. r²SCAN relaxed the cells to zero pressure, though a cube keeps a shear stress of about 1 GPa, and aged them: it put a vacancy (neutral, and +2) or a proton at each O, or a hydride beside each metal atom, relaxed, undid that and relaxed again, and kept any form that was over 0.04 eV lower with no O–O or metal–metal bond. A wider search can still find lower ones. A sputtered or ALD film isn't made so, and its structure may differ.", "known_errors": "At three sites in r²SCAN with a whole hole, a 3×3×3 mesh in place of the four k-points changed the cross-section by 1% on average, and moved the edge and peaks by at most 0.1 eV, though a faint peak can come or go. No larger cell was tried, and no second code has repeated a spectrum.", "lab_check": "Six measured peaks of crystalline β-Ga₂O₃, In₂O₃ and Mg(OH)₂ were compared with our nearest ones. On the scale that we had fixed beforehand, from the highest peaks of ZnO and MgO, r²SCAN's with a whole hole were 1.0 eV off on average, or 30% of the peaks' spacing, which misses our bar of 15%. That matched different peaks of MgO, so after seeing the spectra we set the scale here on ZnO alone. On it the miss is 0.5 eV (15%) with a whole hole in either functional, which is no fresh test. Half a hole does as well on the oxides, but gives no separate first peak in the hydroxide. The heights weren't checked, and we found no measured spectrum of a film like these or of a defect.", "series": "O K edges: oxygen vacancies in amorphous Ga–Zn oxide (Ga:Zn = 1:1)", "cell": {"name": "cell 2, site 155", "atoms_with_no_defect": "Ga36 Zn36 O90", "side_Å": 12.53, "film's_density_g/cm³": 5.17}, "charge": "0", "metals_about_the_vacant_site_in_the_perfect_film": "GaZn2", "atoms_within_4_Å_of_the_defect_or_described_below,_by_their_numbers_in_this_cell,_xyz_in_Å": "the vacant site: 0.00 0.00 0.00; Ga 28: 0.30 0.80 -1.17; Zn 70: 1.40 -0.65 0.38; Zn 68: -2.03 0.04 0.84; O 136: -1.35 -1.52 1.70; O 114: -1.72 1.94 0.77; O 112: -1.12 1.29 -2.28; O 91: 1.23 -2.00 1.83; O 148: 0.46 2.89 -0.90; O 139: 1.81 0.75 -2.38; Ga 0: -0.17 2.96 0.87; O 141: 3.08 0.41 0.64; O 155: 2.65 -1.73 -0.88; O 130: 0.41 -3.41 -0.29; O 117: 1.40 2.59 1.79; Ga 22: -0.42 -3.16 1.42; O 145: -3.48 -0.82 -0.35; Ga 16: 1.30 -0.93 3.32; Zn 65: 2.38 -1.08 -2.70; O 100: 0.23 0.48 3.72; Ga 3: 3.00 2.17 0.99; Zn 52: -2.84 -2.55 -1.09", "O": "atom 139", "is": "the most changed O within 4 Å", "neighbours_(and_how_many_O_each_metal_has)": "Ga at 1.86 Å (4 O), Ga at 1.94 Å (3 O), Zn at 1.94 Å (4 O)", "from_the_defect_Å": 3.08, "in_the_perfect_film": "Ga at 1.84 Å (4 O), Ga at 1.87 Å (4 O), Zn at 1.95 Å (4 O)", "moved_from_there_Å": 0.12, "initial-state_shift_in_r²SCAN_eV": 0.03, "of_which_the_change_from_the_perfect_film_eV": -0.42, "absorption_in_the_perfect_film": {"cross-section_in_Mb_at_every_0.5_eV_from_528_eV": {"r²SCAN, whole hole": "0.00 0.00 0.00 0.00 0.00 0.00 0.00 0.01 0.03 0.09 0.26 0.63 1.04 1.26 1.21 1.05 0.93 0.92 0.91 0.86 0.84 0.79 0.70 0.64 0.58 0.50 0.46 0.45 0.43 0.39 0.39 0.38 0.37 0.37 0.35 0.35 0.32 0.28 0.25 0.25 0.26", "r²SCAN, half a hole": "0.00 0.00 0.00 0.00 0.00 0.00 0.00 0.02 0.05 0.12 0.26 0.46 0.74 1.01 1.09 1.04 1.04 1.11 1.08 1.07 1.12 1.07 0.94 0.86 0.75 0.66 0.64 0.65 0.57 0.52 0.51 0.48 0.46 0.45 0.46 0.42 0.36 0.31 0.28 0.29 0.31", "LAK, whole hole": "0.00 0.00 0.00 0.00 0.00 0.00 0.00 0.01 0.03 0.10 0.29 0.68 1.05 1.22 1.15 0.99 0.85 0.87 0.90 0.85 0.81 0.75 0.67 0.61 0.59 0.51 0.46 0.44 0.43 0.39 0.37 0.35 0.35 0.35 0.34 0.34 0.32 0.27 0.25 0.25 0.27"}, "peaks_in_eV_(and_Mb)": {"r²SCAN, whole hole": "534.6 (1.27)", "r²SCAN, half a hole": "534.9 (1.09), 536.6 (1.11), 538.1 (1.12)", "LAK, whole hole": "534.5 (1.22), 536.9 (0.90)"}, "edge_eV": {"r²SCAN, whole hole": 532.99, "r²SCAN, half a hole": 532.98, "LAK, whole hole": 532.93}, "mean_energy_eV": {"r²SCAN, whole hole": 538.62, "r²SCAN, half a hole": 539.06, "LAK, whole hole": 538.6}}, "absorption_with_the_defect": {"cross-section_in_Mb_at_every_0.5_eV_from_528_eV": {"r²SCAN, whole hole": "0.00 0.00 0.00 0.00 0.00 0.00 0.02 0.07 0.18 0.38 0.60 0.78 1.00 0.99 0.83 0.77 0.86 0.89 0.87 0.85 0.86 0.82 0.69 0.57 0.51 0.47 0.48 0.49 0.44 0.42 0.42 0.40 0.37 0.35 0.35 0.34 0.32 0.28 0.27 0.28 0.31", "r²SCAN, half a hole": "0.00 0.00 0.00 0.00 0.00 0.02 0.05 0.10 0.21 0.36 0.49 0.74 0.97 0.94 0.84 0.86 0.95 0.97 0.98 1.02 1.06 1.00 0.87 0.78 0.69 0.67 0.68 0.62 0.57 0.55 0.52 0.48 0.45 0.44 0.42 0.39 0.34 0.31 0.31 0.33 0.34", "LAK, whole hole": "0.00 0.00 0.00 0.00 0.00 0.00 0.02 0.08 0.20 0.41 0.61 0.78 0.96 0.94 0.79 0.74 0.84 0.87 0.84 0.82 0.82 0.78 0.66 0.56 0.51 0.46 0.47 0.48 0.42 0.39 0.40 0.38 0.35 0.34 0.34 0.33 0.32 0.28 0.26 0.28 0.30"}, "peaks_in_eV_(and_Mb)": {"r²SCAN, whole hole": "534.2 (1.03), 536.3 (0.90)", "r²SCAN, half a hole": "534.1 (0.99), 538.0 (1.06)", "LAK, whole hole": "534.2 (0.98), 536.3 (0.87)"}, "edge_eV": {"r²SCAN, whole hole": 532.2, "r²SCAN, half a hole": 532.12, "LAK, whole hole": 532.15}, "mean_energy_eV": {"r²SCAN, whole hole": 538.53, "r²SCAN, half a hole": 538.82, "LAK, whole hole": 538.51}}, "change_from_the_perfect_film_eV": {"edge": {"r²SCAN, whole hole": -0.78, "r²SCAN, half a hole": -0.86, "LAK, whole hole": -0.78}, "mean energy": {"r²SCAN, whole hole": -0.09, "r²SCAN, half a hole": -0.24, "LAK, whole hole": -0.09}}, "run_times": ["r²SCAN ground state, with core levels and field gradients, in VASP, 2 runs (161 to 162 atoms): 324 to 400 s each on 16 vCPUs (AMD EPYC, Intel Xeon).", "r²SCAN single point with a core hole, and its absorption at that density, in VASP, 2 runs (161 to 162 atoms): 1,585 to 1,740 s each on 16 vCPUs (AMD EPYC).", "r²SCAN single point with half a core hole, and its absorption at that density, in VASP, 2 runs (161 to 162 atoms): 1,609 to 1,697 s each on 16 vCPUs (Intel Xeon).", "LAK single point with a core hole, and its absorption at that density, in VASP, 2 runs (161 to 162 atoms): 1,374 to 1,603 s each on 16 vCPUs (AMD EPYC, Intel Xeon).", "LAK ground state, with core levels and field gradients, in VASP, 2 runs (161 to 162 atoms): 532 to 536 s each on 16 vCPUs (Intel Xeon)."]}